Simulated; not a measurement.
{"formula": "Ca2ScTcO6", "space_group": "P2_1/c", "property": "electric field gradients and quadrupole couplings", "method": {"name": "r²SCAN", "program": "dft", "known_error": "In our tests on 74 crystals, none a known magnet or with a U, 83 quadrupole couplings lay typically 10% from the measured ones, but small ones can be far off, and in four salts with nearly degenerate d orbitals Fe's Mössbauer splittings were mostly 1.6 to 3 times too large."}, "notes": ["The gradients are for atoms at rest. Vzz is the tensor's principal value of largest size. A coupling is the size of eQVzz/h, for the isotope's tabulated quadrupole moment Q (Stone, IAEA, INDC(NDS)-0833, 2021). A site's number counts its element's sites in the structure's order.", "The gradients are those of the magnetic state, whose order, uneven filling of the orbitals or slight distortion can give a site a gradient or an asymmetry that the structure's symmetry forbids. Where it makes a site's atoms differ, the largest is given. An NQR line leaves out the hyperfine field of that order, which would split it.", "The remaining notes are on the crystal's structure and ground state.", "Without a U, r²SCAN can turn an insulating oxide or halide with moments into a metal.", "r²SCAN can give a metal moments that are too large, or that the real one lacks, and can choose the wrong order."], "caution": "Some of these results are doubtful; see the notes after them.", "structure": {"cell": {"a": 5.456, "b": 5.617, "c": 9.503, "beta": 125.27}, "sites": [["Ca", "4e", 0.2634, 0.0521, 0.7483], ["Sc", "2a", 0, 0, 0], ["Tc", "2d", 0.5, 0, 0.5], ["O", "4e", 0.1663, 0.029, 0.2593], ["O", "4e", 0.2597, 0.7004, 0.0505], ["O", "4e", 0.3589, 0.2154, 0.0507]], "relaxed_in": "r²SCAN", "starting_structure": "a calculated one from the Alexandria database"}, "values": {"sites": {"Ca": {"Vzz_1e21_V_per_m2": -2.07, "asymmetry": 0.11, "isotope": "43Ca", "quadrupole_coupling_size_MHz": 2.04, "highest_NQR_line_MHz": 0.436}, "Sc": {"Vzz_1e21_V_per_m2": -1.34, "asymmetry": 0.88, "Vzz_axis": "at 13° to its shortest bond (to O)", "isotope": "45Sc", "quadrupole_coupling_size_MHz": 7.12, "highest_NQR_line_MHz": 1.4}, "Tc": {"Vzz_1e21_V_per_m2": -9.34, "asymmetry": 0.15, "isotope": "99Tc", "quadrupole_coupling_size_MHz": 29.1, "highest_NQR_line_MHz": 4.85}, "O1": {"Vzz_1e21_V_per_m2": 2.95, "asymmetry": 0.78, "isotope": "17O", "quadrupole_coupling_size_MHz": 1.83, "highest_NQR_line_MHz": 0.501}, "O2": {"Vzz_1e21_V_per_m2": 4.0, "asymmetry": 0.55, "isotope": "17O", "quadrupole_coupling_size_MHz": 2.48, "highest_NQR_line_MHz": 0.706}, "O3": {"Vzz_1e21_V_per_m2": -3.99, "asymmetry": 0.59, "isotope": "17O", "quadrupole_coupling_size_MHz": 2.47, "highest_NQR_line_MHz": 0.699}}}, "ground_state": {"method": "r²SCAN", "program": "dft", "energy_above_hull_meV_per_atom": 0, "magnetic_order": "ferromagnetic", "kind_of_order_is_decided_in_this_method": false}, "notes_on_the_results": {"notes": ["At Ca, Tc, O1, O2 and O3, a coarser mesh of k-points may change the gradient by up to a quarter, or by 0.04 × 10²¹ V/m² where it is small.", "Where the asymmetry is near 1, Vzz's sign and axis say little.", "The remaining notes are on the crystal's structure and ground state.", "The magnetic order is undecided, since the lowest states are too close to rank with confidence."]}, "run_times": {"this_property": ["r²SCAN single point with electric field gradients, 2 runs (20 atoms, spin-polarised): 64 s (378 k-points) and 2.3 min (768 k-points) on 16 vCPUs (Intel Xeon)."]}}